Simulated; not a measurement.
{"formula": "LaOsO5", "space_group": "C2/c", "property": "band gap", "method": {"name": "HSE06, without phonons or spin–orbit coupling", "program": "dft", "known_error": "In our one test on a magnet of a 4d or 5d metal HSE06's gap was about 2 eV wider than the measured one, and in 44 magnetic insulators of 3d metals it missed by 0.7 eV on average."}, "notes": ["HSE06's band edges were sought on its k-mesh, at points where the ground state's bands lie at or near their edges, and where its own levels pointed to a narrower gap. So a place that symmetry doesn't fix is usually taken from those bands, and is only rough.", "Spin–orbit coupling, which is left out, may change this gap.", "An atomic sphere holds only a third to three quarters of a 4d or 5d ion's spin.", "Coordinates of k are in the reciprocal axes of the conventional cell.", "The remaining notes are on the crystal's structure and ground state.", "The magnetic orders were compared without spin–orbit coupling, which is strong on Os, and can change which is lowest.", "r²SCAN can choose the wrong magnetic order, or give one to a crystal that really has none."], "caution": "Some of these results are doubtful; see the notes after them.", "values": {"band_gap_eV": 1.75, "gap_type": "indirect", "valence_top_at": "zone-boundary point k = (1, 0, −0.5)", "conduction_bottom_at": "near k = (0.21, 0.27, −0.43)", "least_direct_gap_eV": 1.86, "least_direct_gap_at": "near k = (0.24, 0.1, −0.5)", "band_gap_with_spin_orbit_eV": null, "sizes_of_the_largest_moments_within_atomic_spheres_μB": {"Os": 0.36, "O": 0.14}}, "structure": {"cell": {"a": 9.315, "b": 6.62, "c": 7.612, "beta": 114.12}, "sites": [["La", "4e", 0, 0.4529, 0.25], ["Os", "4a", 0, 0, 0], ["O", "4e", 0, 0.0695, 0.25], ["O", "8f", 0.0104, 0.2851, 0.9683], ["O", "8f", 0.2085, 0.0134, 0.6065]], "relaxed_in": "r²SCAN", "starting_structure": "a calculated one from the Alexandria database"}, "ground_state": {"method": "r²SCAN", "program": "dft", "energy_above_hull_meV_per_atom": 71, "band_gap_eV": 0.59, "band_gap_with_spin_orbit_eV": 0.48, "magnetic_order": "antiferromagnetic"}, "notes_on_the_results": {"notes": ["HSE06 can hold up moments and open a false gap in a compound of a 4d or 5d metal that is really a metal, as many ruthenates and molybdates are.", "HSE06 with spin–orbit coupling isn't set up here for magnets. The change that the coupling makes in r²SCAN would leave a gap of 1.64 eV, but what it does to this partly filled shell there needn't hold in HSE06."]}, "run_times": {"this_property": ["HSE06 single point with band energies (14 atoms, 45 k-points, bands at 10 k-points, spin-polarised): 69 s on 16 vCPUs (Intel Xeon)."]}}